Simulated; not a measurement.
{"formula": "TiMnCoPt", "space_group": "F-43m", "property": "optical response and colour of a metal", "method": {"name": "r²SCAN", "program": "dft", "known_error": "In our tests on 21 metals, its reflectance near 633 nm missed the measured one by 4 percentage points in the median, but by 19 to 28 in copper, TiN and AuAl₂, and in an earlier test by 38 in VN."}, "notes": ["The spectrum is that of independent particles, without local fields or spin–orbit coupling. The free electrons' damping isn't calculated, but taken as 0.1 eV. The transitions between bands are smeared by 0.1 eV, and their lifetimes, which would smooth peaks and dips, are left out.", "A reflectance is a flat surface's at normal incidence, and the colour is that of its mirror reflection in daylight. They and ε are means over polarisations. The film is free-standing and has that mean ε, and the sunlight is AM1.5G. The sphere is far smaller than the wavelength, and a value for a range is a mean over photon energy. The dip is the lowest clear local minimum from 390 to 750 nm, and its place is only rough.", "These are the figures of the magnetic order that is given, and can change much with that order. The plasma energy and colour can be far off if the moments are false.", "The lowest plasmon is taken as the first energy at which ε₁ rises through zero with an ε₂ under 2, or under 5 if that zero is sharp. The strongest peak of energy loss can lie far higher. Over 8 eV ε₁ often grazes zero, so the plasmon can be many eV wide, and another zero could have counted. Its energy hasn't been tested against measurement.", "The remaining notes are on the crystal's structure and ground state.", "r²SCAN puts the magnetic metals Cr, Fe and Co too low in energy beside many of their compounds, so one that has been made can seem unstable, most of all where that element is among its competing phases.", "r²SCAN can give a metal moments that are too large, or that the real one lacks, and can choose the wrong order."], "structure": {"cell": {"a": 6.099}, "sites": [["Ti", "4a", 0, 0, 0], ["Mn", "4b", 0.5, 0.5, 0.5], ["Co", "4c", 0.25, 0.25, 0.25], ["Pt", "4d", 0.75, 0.75, 0.75]], "relaxed_in": "r²SCAN", "starting_structure": "a calculated one from the Alexandria database"}, "values": {"unscreened_plasma_energy_of_free_electrons_eV": 3.65, "lowest_plasmon_eV": 13.43, "interband_onset_eV": null, "reflectance_percent": {"450 nm": 56, "550 nm": 57, "633 nm": 56, "650 nm": 55}, "permittivity_at_633_nm": {"ε1": 19, "ε2": 30}, "dip_in_reflectance": {"wavelength_nm": 420, "reflectance_percent": 54}, "interband_ε2": {"0.5 eV": 46, "0.75 eV": 19, "1 eV": 14, "1.25 eV": 11, "1.5 eV": 16, "2 eV": 31, "3 eV": 23, "5 eV": 8.3}, "colour_CIELAB": {"L*": 80, "a*": -1, "b*": 1, "C*": 2}, "sunlight_absorbed_by_an_opaque_piece_percent": 47, "daylight_through_a_10_nm_film_percent": 13, "absorption_of_a_small_sphere_in_water_um2_per_um3": {"400 to 700 nm": 8.8, "700 to 1350 nm": 4.0}, "mean_interband_ε2_from_800_to_2500_nm": 18}, "ground_state": {"method": "r²SCAN", "program": "dft", "energy_above_hull_meV_per_atom": 8, "magnetic_order": "ferromagnetic"}, "notes_on_the_results": {"notes": ["The mean ε₁ first rises through zero at 0.92 eV, but with an ε₂ of 19 that is too damped to count as a plasmon. The lowest zero that is sharp, or has little loss, is the plasmon at 13.43 eV.", "Up to 8 eV, the mean ε₂ of the transitions between bands has local peaks of 32 at 2.1 eV and 7.5 at 6.8 eV. It is already over 1 at 0.3 eV, the lowest energy that is looked at, so no onset is given. A clear window, in which it stays under 1 just above the plasmon, is looked for only where the plasmon lies under 5 eV.", "Between 0.5 and 5 eV, a small sphere of it in water absorbs with its most prominent peak at 1.04 eV, where its cross-section for each volume is 6.2 μm² per μm³ and ε is 4.0 + 14i. By 5 eV that cross-section has risen further, to 63. The sphere's plasmon needs ε₁ near −3.5 and a small ε₂."]}, "run_times": {"this_property": ["r²SCAN single point with independent-particle optics (4 atoms, 16×16×16 k-mesh, 74 bands, k·p interpolation between the k-points, spin-polarised): 2.7 min on 4 vCPUs (Intel Xeon)."]}}